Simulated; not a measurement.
{"property": "core-level binding energies and their shifts (XPS)", "surface": "hydroxylated monoclinic HfO₂(001), with 7.6 bridging OH per nm²", "species": "Hacac (acetylacetone (enol)), after a reaction on the surface. It is split into C5H7O2 (bonded to the surface's Hf) and H (bonded to the surface's O). Within the adsorbate 1 O–H bond opened.", "structure_from": "r²SCAN+rVV10 in our DFT code relaxed it, after a search with a learned potential. That search was for the whole adsorbate and met this product on the way, so other products may lie lower, and the barrier to it wasn't calculated. In that functional it lies at -1.43 eV from the clean slab and the free adsorbate.", "series": ["Core levels of the products of the adsorption of Hacac on hydroxylated HfO₂, changing its form and face", "Core levels of the products of the adsorption of Hacac on monoclinic HfO₂(001), changing how the surface is ended"], "slab": "The slab was cut from the bulk crystal, with 4 trilayers, of which the lowest is held. Water was split on it, at places that were sought with the learned potential PET-MAD and ranked in r²SCAN+rVV10. Its back has the same ending, which is held too. Here its cell has 24 H, 74 O, 32 Hf and 5 C in all, on 1.06 nm², which makes 0.95 of the added species per nm².", "definition": "A binding energy is the energy that takes one electron out of that atom's core shell, with the other electrons relaxed and the nuclei held, as in the main line of an X-ray photoelectron spectrum (XPS). It counts from the clean face's vacuum level, with the substrate's own lines held where they are on the clean face, as spectra are aligned in practice. A measured spectrum counts from the sample's Fermi level, and so lies several eV lower, so it's the distances between the lines here, the substrate's included, that compare with one. A shift is this line less the other, so that a positive one is a higher binding energy. Its initial-state part is the change in the depth of the shell's Kohn–Sham level without a hole, and its final-state part is the rest, which is negative where the hole is better screened. Satellites, multiplets and vibrations are left out.", "method": "Plane-wave PAW DFT in VASP 6.6.1, in r²SCAN, HSE06 and PBEsol, all on that one structure, with a cutoff of 450 eV, real-space projectors, Gaussian smearing of 0.05 eV, the Γ point, and the Coulomb kernel cut off across the vacuum. The PAW files are H, O, Hf_sv_GW and C. Each energy is the difference of two self-consistent total energies, with and without the hole (ΔSCF). The hole is spherical and has no spin, and the rest of the core is frozen. The runs have no spin. The electron leaves the slab. Our own classical correction turns the thin slab, with a hole in every cell, into a thick solid with one hole. It treats the hole as a charge in a layered dielectric (after Komsa and Pasquarello, Phys. Rev. Lett. 110, 095505, 2013), whose permittivity is the slab's own answer to a field in r²SCAN. With a hole the bands' fillings are held, with few or no empty bands, so VASP's warnings of too few bands and of their order are expected. The energy is minimised until a step gains under 3 meV, or for at most 16 steps (twice, if those still gain over 30), in PBEsol from the ground state's orbitals, and then in each other functional from the last one's. That aims at the state which grows out of the ground state, though where the hole pulls an empty level down, electrons can drift into it. Charges are Bader's, from critic2, and count the hole's own. They're only a rough guide to a shift, since a hole makes its atom's basin swell, and the border between two atoms of one element moves easily. So a species' gain of Bader electrons overstates what the hole draws from the slab, most of all where its atom is bonded to the surface. A bond here is a distance within about 0.4 Å of the sum of two covalent radii.", "scale": "The calculation gives only differences, so each functional is made to match one measured line of each element, which no shift depends on: O 1s at 539.9 eV in H2O gas (as given by Ozaki et al., 2016); C 1s at 290.84 eV in CH4 gas (as given by Wang and Chong, 2025); Hf 4f7/2 at 14.2 eV from the Fermi level in hafnium (as given by the X-Ray Data Booklet), with HSE06 made to match r²SCAN on HfCl4 gas instead. ", "known_errors": "Our lab check was on OH, water and small molecules on oxides, half of them on TiO₂. r²SCAN missed 14 measured shifts between two lines of one element in one sample by 0.30 eV on average, or 11% of their mean size (HSE06 by 0.31 eV and PBEsol by 0.29 eV), and by 1.1 at most, and had the right sign in 14 of the 14 of 0.2 eV or more. It missed 4 distances between lines of unlike elements by 0.34 eV on average, or 0.16% (HSE06 by 0.26 eV and PBEsol by 0.53 eV), and by 0.5 at most. That met our own marks. It had no case like this one, with such a species on this sort of substrate, so these values' errors may be larger. A transition metal's own line in a compound is less sure: r²SCAN missed 6 measured shifts of Ti, Cr, Fe and Co between gases by 0.45 eV on average, or 18% (HSE06 by 0.30 eV). The scale of Hf is set in a metallic crystal, and carries over to other materials less well. On such scales r²SCAN's binding energies of gases were off from measurements by -0.1 to +0.1 eV for Sn, -1.2 to -0.3 eV for Ti, -1.1 to -0.3 eV for Cr, +0.3 to +0.4 eV for Fe and +0.2 to +0.9 eV for Co (at most 0.3%), and no other element was tested. A distance between such a line and another element's has that error too, and shifts between like compounds should be surer. On the molecules by which we chose the PAW files, r²SCAN's shifts differed on average from those of all-electron PySCF, whose whole core relaxes, by 0.03 eV for O (2%; 8 molecules; 0.05 eV in the final-state part alone), 0.05 eV for C (1%; 10 molecules; 0.03 eV in the final-state part alone) and 0.04 eV for Hf (2%; 3 molecules; 0.25 eV in the final-state part alone). In tests on a few insulators and semiconductors, a line moved by 0.03 eV on average and 0.16 at most with the holes twice as far apart, at the same coverage (21 holes, in PBEsol); by 0.03 eV on average and 0.10 at most with a thicker slab (9 holes, in PBEsol); by 0.01 eV on average and 0.08 at most with a finer k-mesh (15 holes, in PBEsol); by 0.03 eV on average and 0.13 at most with a cutoff of 600 eV and exact projectors (9 holes, in r²SCAN). Between our thin slabs of one compound, the distance of the substrate's own lines from each other varies by up to about 0.4 eV (0.7 in SrTiO₃). No shift of a surface species from a free molecule was checked against measurements, and such a one also has the error of the face's vacuum level. The lines are for this coverage, and include the field of the species in the other cells. In three PBEsol tests outside metals, a quarter of the coverage moved a line by 0.14 to 0.37 eV, or 14 to 27% of the species' change to the vacuum level. A line also depends on its structure: bonds 0.02 Å shorter moved one molecule's Hf 4f by 0.22 eV.", "substrate": {"about": "Its own lines are of a hole on one atom near the clean slab's middle, which is only 5 Å under its outermost atoms, moved by their initial-state shifts to the mean of that element's atoms there.", "binding_energy_eV": {"Hf 4f7/2": {"r²SCAN": 21.39, "HSE06": 21.39, "PBEsol": 21.0}, "O 1s": {"r²SCAN": 535.3, "HSE06": 535.31, "PBEsol": 535.4}}, "standard_deviation_of_those_atoms'_levels_in_r²SCAN_eV": {"Hf": 0.03, "O": 0.16}, "electronic_permittivity_in_the_slab's_middle_in_r²SCAN": 4.3, "change_of_the_vacuum_level_from_the_clean_face's_in_r²SCAN_eV": -0.58}, "lines": [{"line": "O 1s", "atom": "O1", "which_is": "O in C5H7O2, bonded to C, and to Hf of the surface", "atoms_like_it_with_itself": 1, "bond_lengths_ang": {"C": [1.28], "surface Hf": [2.11]}, "height_over_the_clean_face's_outermost_heavy_atom_ang": 0.9, "binding_energy_eV": {"r²SCAN": 536.41, "HSE06": 536.36, "PBEsol": 536.47}, "shifts": [{"from": "the substrate's own line", "eV": {"r²SCAN": 1.11, "HSE06": 1.04, "PBEsol": 1.07}, "initial-state_part_in_r²SCAN_eV": 0.39, "final-state_part_in_r²SCAN_eV": 0.72}, {"from": "free Hacac's O bonded to C", "eV": {"r²SCAN": -0.8, "HSE06": -0.83, "PBEsol": -0.86}, "initial-state_part_in_r²SCAN_eV": 0.51, "final-state_part_in_r²SCAN_eV": -1.31}], "in_r²SCAN": {"bader_charge_without_and_with_the_hole_e": [-1.26, -0.74], "species'_gain_of_bader_electrons_with_the_hole": 0.17, "correction_for_the_hole's_images_already_included_eV": 3.5}}, {"line": "C 1s", "atom": "C2", "which_is": "C in C5H7O2, bonded to O and 2 C", "atoms_like_it_with_itself": 2, "bond_lengths_ang": {"O": [1.26], "C": [1.41, 1.51]}, "height_over_the_clean_face's_outermost_heavy_atom_ang": 3.1, "binding_energy_eV": {"r²SCAN": 291.86, "HSE06": 292.09, "PBEsol": 291.79}, "shifts": [{"from": "free Hacac's C bonded to O and 2 C (the mean of 2 such atoms, at 292.87 eV in r²SCAN)", "eV": {"r²SCAN": -1.0, "HSE06": -0.96, "PBEsol": -1.06}, "initial-state_part_in_r²SCAN_eV": 0.2, "final-state_part_in_r²SCAN_eV": -1.2}], "in_r²SCAN": {"bader_charge_without_and_with_the_hole_e": [0.79, -0.32], "species'_gain_of_bader_electrons_with_the_hole": 0.15, "range_of_the_like_atoms'_initial-state_shifts_from_this_one_eV": [0.0, 0.11], "correction_for_the_hole's_images_already_included_eV": 3.7}}, {"line": "O 1s", "atom": "O3", "which_is": "O in C5H7O2, bonded to C", "atoms_like_it_with_itself": 1, "bond_lengths_ang": {"C": [1.26]}, "hydrogen_bonds": ["accepted from O, 1.60 Å from the H", "accepted from O, 1.82 Å from the H"], "height_over_the_clean_face's_outermost_heavy_atom_ang": 2.1, "binding_energy_eV": {"r²SCAN": 536.18, "HSE06": 536.14, "PBEsol": 536.26}, "shifts": [{"from": "the substrate's own line", "eV": {"r²SCAN": 0.88, "HSE06": 0.83, "PBEsol": 0.86}, "initial-state_part_in_r²SCAN_eV": 0.07, "final-state_part_in_r²SCAN_eV": 0.81}, {"from": "free Hacac's O bonded to C", "eV": {"r²SCAN": -1.03, "HSE06": -1.04, "PBEsol": -1.07}, "initial-state_part_in_r²SCAN_eV": 0.19, "final-state_part_in_r²SCAN_eV": -1.22}], "in_r²SCAN": {"bader_charge_without_and_with_the_hole_e": [-1.24, -0.74], "species'_gain_of_bader_electrons_with_the_hole": 0.15, "correction_for_the_hole's_images_already_included_eV": 3.63}}, {"line": "C 1s", "atom": "C4", "which_is": "C in C5H7O2, bonded to 3 H and C", "atoms_like_it_with_itself": 2, "bond_lengths_ang": {"H": [1.09, 1.09, 1.09], "C": [1.5]}, "height_over_the_clean_face's_outermost_heavy_atom_ang": 2.4, "binding_energy_eV": {"r²SCAN": 289.87, "HSE06": 289.93, "PBEsol": 289.82}, "shifts": [{"from": "free Hacac's C bonded to 3 H and C (the mean of 2 such atoms, at 291.05 eV in r²SCAN, which lie from 290.88 to 291.21)", "eV": {"r²SCAN": -1.18, "HSE06": -1.16, "PBEsol": -1.22}, "initial-state_part_in_r²SCAN_eV": 0.01, "final-state_part_in_r²SCAN_eV": -1.19}], "in_r²SCAN": {"bader_charge_without_and_with_the_hole_e": [-0.03, -1.15], "species'_gain_of_bader_electrons_with_the_hole": 0.1, "range_of_the_like_atoms'_initial-state_shifts_from_this_one_eV": [0.0, 0.13], "correction_for_the_hole's_images_already_included_eV": 3.63}}, {"line": "C 1s", "atom": "C5", "which_is": "C in C5H7O2, bonded to H and 2 C", "atoms_like_it_with_itself": 1, "bond_lengths_ang": {"H": [1.08], "C": [1.39, 1.41]}, "height_over_the_clean_face's_outermost_heavy_atom_ang": 3.2, "binding_energy_eV": {"r²SCAN": 289.06, "HSE06": 289.09, "PBEsol": 289.13}, "shifts": [{"from": "free Hacac's C bonded to H and 2 C", "eV": {"r²SCAN": -1.08, "HSE06": -1.07, "PBEsol": -1.11}, "initial-state_part_in_r²SCAN_eV": 0.09, "final-state_part_in_r²SCAN_eV": -1.17}], "in_r²SCAN": {"bader_charge_without_and_with_the_hole_e": [0.07, -1.26], "species'_gain_of_bader_electrons_with_the_hole": 0.13, "correction_for_the_hole's_images_already_included_eV": 3.72}}, {"line": "Hf 4f7/2", "atom": "Hf6", "which_is": "surface Hf bonded to 6 O, and to O of the species", "atoms_like_it_with_itself": 1, "bond_lengths_ang": {"O": [2.05, 2.13, 2.14, 2.14, 2.15, 2.28], "species O": [2.11]}, "height_over_the_clean_face's_outermost_heavy_atom_ang": -1.0, "binding_energy_eV": {"r²SCAN": 21.71, "HSE06": 21.76, "PBEsol": 21.29}, "shifts": [{"from": "the substrate's own line", "eV": {"r²SCAN": 0.32, "HSE06": 0.37, "PBEsol": 0.28}, "initial-state_part_in_r²SCAN_eV": 0.2, "final-state_part_in_r²SCAN_eV": 0.12}], "in_r²SCAN": {"bader_charge_without_and_with_the_hole_e": [2.69, 2.83], "correction_for_the_hole's_images_already_included_eV": 3.2}}, {"line": "O 1s", "atom": "O7", "which_is": "surface O bonded to H and 2 Hf", "atoms_like_it_with_itself": 1, "bond_lengths_ang": {"H": [1.01], "Hf": [2.12, 2.14]}, "hydrogen_bonds": ["accepted from O, 1.73 Å from the H", "donated to O, 1.60 Å from the H"], "height_over_the_clean_face's_outermost_heavy_atom_ang": -0.2, "binding_energy_eV": {"r²SCAN": 536.29, "HSE06": 536.32, "PBEsol": 536.32}, "shifts": [{"from": "the substrate's own line", "eV": {"r²SCAN": 0.99, "HSE06": 1.01, "PBEsol": 0.91}, "initial-state_part_in_r²SCAN_eV": 0.26, "final-state_part_in_r²SCAN_eV": 0.73}], "in_r²SCAN": {"bader_charge_without_and_with_the_hole_e": [-1.36, -0.86], "correction_for_the_hole's_images_already_included_eV": 3.25}}], "agreement_of_the_functionals": {"shifts_whose_sign_they_agree_on": 9, "shifts_whose_sign_they_disagree_on": 0, "their_mean_span": "0.06 eV, or 7% of the shifts' mean size"}, "clean_face's_top_atoms'_binding_energies_in_r²SCAN_eV": ["O bonded to H and 2 Hf, 0.0 Å deep: 536.45", "Hf bonded to 6 O, 1.2 Å deep: 21.38", "Hf bonded to 7 O, 1.5 Å deep: 21.54", "O bonded to 2 Hf, 0.3 Å deep: 534.67", "O bonded to 3 Hf, 1.7 Å deep: 535.20", "O bonded to 4 Hf, 2.8 Å deep: 535.68", "O bonded to H and 2 Hf, 0.7 Å deep: 536.60"], "structure": {"about": "In Å, with z along the outward normal. The atoms with lines are numbered, and the rest of the species and the slab's nearest atoms follow.", "cell_ang": [[10.179, 0.0, 0.0], [0.0, 10.368, 0.0], [0.0, 0.0, 27.0]], "atoms": ["O1 0.00 0.00 0.00", "C2 -1.50 1.18 2.24", "O3 -2.13 1.47 1.19", "C4 1.52 -1.07 1.47", "C5 -0.35 0.35 2.30", "Hf6 -0.63 -0.64 -1.91", "O7 -2.36 0.33 -1.11", "C 0.32 -0.21 1.22", "C -2.02 1.77 3.52", "H 2.38 -0.65 0.95", "H 1.36 -2.07 1.04", "H 1.74 -1.18 2.53", "H 0.05 0.15 3.28", "H -3.05 1.45 3.67", "H -1.42 1.50 4.39", "H -2.03 2.86 3.42", "H -2.18 0.63 -0.17", "H -3.39 -1.06 -1.17", "H -1.51 2.56 -0.12", "O 0.57 0.86 -2.64", "Hf -2.81 1.92 -2.43", "O 1.19 -1.73 -1.71", "O -1.21 -2.10 -3.37", "O -1.55 -2.25 -0.84", "H 1.74 -1.16 -1.14", "O -1.74 0.40 -3.60", "O 3.07 0.40 -1.16", "O -1.46 2.82 -1.06", "O -3.99 -1.72 -1.59", "O 3.57 -2.25 -0.91", "O -4.56 0.88 -2.65", "H -1.11 -2.89 -0.27", "H 4.13 -2.89 -0.47", "Hf -2.72 -3.33 -2.34", "Hf -0.14 1.49 -4.59", "Hf -2.35 -1.12 -5.01", "O -3.94 3.53 -1.54"]}, "run_times": ["the ground state of a slab in VASP, in PBEsol and then r²SCAN and then HSE06, with its answer to a field (135 atoms): 2,341 s on 16 vCPUs (AMD EPYC).", "a core hole of a slab in VASP, in PBEsol and then r²SCAN and then HSE06, 7 runs (135 atoms): 1,320 to 2,611 s each on 16 vCPUs (AMD EPYC, Intel Xeon)."]}